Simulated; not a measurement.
{"formula": "Pb2SbI", "space_group": "R-3m", "property": "band gap", "method": {"name": "HSE06, without phonons or spin–orbit coupling, but for the values that name the coupling", "program": "dft", "known_error": "In our tests on ten halides of Tl or Pb, HSE06 without spin–orbit coupling missed the measured gap by 0.3 eV on average, either way."}, "notes": ["The change that spin–orbit coupling makes to the gap is from HSE06 made self-consistent with it.", "In our tests on five halides of Tl or Pb, HSE06's gap with the coupling was 0.4 to 1.0 eV narrower than the measured one.", "Coordinates of k are in the reciprocal axes of the conventional cell."], "caution": "Some of these results are doubtful; see the notes after them.", "values": {"band_gap_eV": 0.16, "gap_type": "indirect", "valence_top_at": "Γ", "conduction_bottom_at": "zone-boundary point k = (0, 0.5, 1)", "least_direct_gap_eV": 0.24, "least_direct_gap_at": "Γ", "band_gap_with_spin_orbit_eV": 0.0}, "structure": {"cell": {"a": 4.601, "c": 23.288}, "sites": [["Pb", "6c", 0, 0, 0.2628], ["Sb", "3a", 0, 0, 0], ["I", "3b", 0, 0, 0.5]], "relaxed_in": "r²SCAN+rVV10", "starting_structure": "a calculated one, made by putting other elements into a structure from the Materials Project or the Crystallography Open Database and relaxing it with the learned potential PET-OMat"}, "ground_state": {"method": "r²SCAN+rVV10", "program": "dft", "energy_above_hull_meV_per_atom": 0, "band_gap_eV": 0.09, "band_gap_with_spin_orbit_eV": 0.0, "magnetic_order": "none"}, "notes_on_the_results": {"notes": ["With the coupling, any gap is under 0.05 eV.", "The remaining notes are on the crystal's structure and ground state.", "Spin–orbit coupling takes the ground state's density of states at the Fermi level from 0.00 to 0.04 per eV per atom."]}, "run_times": {"this_property": ["HSE06 single point with band energies, 3 runs (4 atoms, 108 k-points, bands at 3 k-points): 13 to 17 s each on 16 vCPUs, summing to 46 s.", "HSE06+SOC single point with band energies (4 atoms, 108 k-points, bands at 1 k-point): 69 s on 16 vCPUs (AMD EPYC).", "Together these used 31 vCPU-minutes."]}}